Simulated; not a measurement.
{"material": "amorphous SiO₂/largely crystalline HfO₂ with an oxide layer of 75% Cs and 25% Ga", "family": "dipole layers between amorphous silica and largely crystalline hafnia", "design": {"dopant": "Ga", "codopant": "Cs", "share": 75}, "added_cations_1e14_per_cm2": {"Cs": 5.44, "Ga": 1.81}, "method": "Learned potentials made this structure. NEP89 quenched the two films, and PET-MAD relaxed them, and then, with every mass set to 25 u, melted the middle of the stack at 5000 K, held it at 3200 K for 4.5 ps, cooled it to 1400 K in 9 ps and then to 100 K, and relaxed it. r²SCAN at 500 eV (PAW, Γ point, dipole correction) then relaxed it for up to 12 steps, towards 0.12 eV/Å. Atoms tagged 0 stayed where the potentials put them, and those tagged 2 moved as one body. The undoped stacks' and crystalline oxides' values were calculated beforehand in the DFT code, with the same PAW files. A threshold shift is the vacuum step of a blank, which is the same stack with a layer of HfO₂, less this stack's.", "check_against_measurements": "This method missed its check: for six elements, differences between mean shifts were 0.32 V off, where 0.25 was allowed and predicting no change gives 0.44. That supports a large change's direction, and not its size. The other quantities are unchecked. No measured shift was compared for Cs. No measured shift was compared for Ga.", "limits": "There is no silicon channel, gate metal or fixed charge, and the layer was put at the interface by hand. The potentials have no explicit long-range electrostatics. PET-MAD's energies favour large dipoles more than r²SCAN's do, so it probably exaggerates differences between layers. The slab's free faces can set its gap. The melt's height is fixed by an assumed volume for each oxide, which the added thickness mostly repeats.", "note": "This is one small glass. Its step scatters from glass to glass by 0.6 to 1.2 V, depending on the layer, so only the mean of many is a prediction. A state's shares are as the DFT code divides it among the atoms, and another division would give other shares.", "zero_of_the_shifts": "The blank only adds HfO₂ to HfO₂, which should shift nothing, yet its vacuum step lies 0.26 ± 0.05 V from that of the stack with no layer, for an unknown cause. So the zero of these shifts is unsure by about that much, and those from the blank were mostly more negative than the measured ones.", "threshold_shift_of_all_cells_V": {"mean": -1.679, "standard_error": 0.126, "cells": 123, "mean_from_the_stack_with_no_layer": -1.419}, "r2SCAN": {"vacuum_step_hafnia_less_silica_eV": 0.486, "slab_gap_eV": 3.085, "highest_filled_state_shares": {"Si": 0.0, "O": 0.9, "Hf": 0.05, "Cs": 0.04, "Ga": 0.0}, "lowest_empty_state_shares": {"Si": 0.06, "O": 0.57, "Hf": 0.03, "Cs": 0.19, "Ga": 0.16}, "threshold_shift_V": -1.879, "largest_force_left_eV_per_angstrom": 0.061, "dopants": {"Cs": {"effective_coordination_number": 5.03, "oxygen_bond_angstrom": 3.031, "share_of_its_oxygens_on_Si": 0.42, "share_of_its_oxygens_on_Hf": 0.54}, "Ga": {"effective_coordination_number": 3.93, "oxygen_bond_angstrom": 1.87, "share_of_its_oxygens_on_Si": 0.0, "share_of_its_oxygens_on_Hf": 0.83}}, "Si_O_Si_bridges": 47, "oxygens_on_one_Si": 2, "O_O_bonds": 0}, "structure_from_the_learned_potentials": {"cell_angstrom": [10.5, 10.5, 30.0], "elements": "Si O O O O O O O O O Si Si O Si O O O O O Si O O Si Si Si O O Si O O O O O Si Si Si Si O O O Si O Si O O Si O Si O O O O O O O Si Si O O Si O Si Si O O Si O O O O O Si Hf Hf O Hf Hf O O O Hf O Hf O O O O O O O O O O O Hf Hf O O O O O O O O O O O Hf O O O Hf O Hf Hf O Hf O O Hf O Hf Hf O O Hf O O Hf O O Hf Hf O Hf O O O Hf O Hf O O Hf Cs Cs O Ga O O O Ga Cs Cs O Cs O Cs", "tags": "01001000000011111010000110011010001111010101011010101011001001100001111011121212221222222221112211222112122112121211121212221112211121211112122111111111111111", "positions_angstrom": [[1.001, 0.464, 6.285], [0.868, 9.255, 10.003], [0.733, 9.462, 5.659], [10.414, 1.648, 5.944], [2.82, 8.783, 11.846], [9.079, 9.995, 8.623], [3.467, 5.588, 7.498], [7.79, 6.24, 5.297], [2.524, 7.428, 5.672], [0.857, 7.606, 7.61], [3.625, 1.691, 6.749], [9.263, 5.832, 5.88], [9.397, 1.783, 12.414], [4.29, 9.388, 11.62], [6.834, 1.368, 12.344], [7.724, 3.879, 12.23], [9.439, 5.84, 12.048], [1.061, 4.887, 7.847], [0.791, 10.475, 12.332], [0.24, 6.236, 8.24], [2.949, 3.075, 7.236], [9.174, 3.035, 7.977], [0.988, 7.881, 6.008], [8.158, 5.167, 11.33], [1.265, 3.873, 10.817], [4.939, 6.402, 5.349], [7.831, 2.153, 5.919], [0.314, 1.423, 11.668], [0.155, 6.579, 9.812], [4.55, 7.909, 7.43], [4.958, 1.702, 10.452], [6.599, 3.22, 7.977], [0.977, 0.293, 7.891], [2.572, 4.368, 8.11], [7.993, 2.336, 11.755], [0.077, 10.384, 9.132], [0.318, 6.326, 11.395], [7.464, 8.892, 10.476], [10.41, 6.859, 5.288], [5.402, 8.262, 12.056], [3.802, 6.824, 6.464], [7.884, 2.274, 10.15], [9.294, 2.764, 6.353], [7.843, 4.828, 9.765], [5.089, 1.95, 6.081], [6.466, 7.687, 10.969], [2.529, 3.977, 9.706], [7.906, 3.385, 8.954], [1.508, 2.526, 11.775], [3.947, 0.714, 7.982], [4.534, 0.16, 12.552], [9.305, 6.053, 7.504], [10.463, 1.131, 10.132], [6.349, 5.993, 7.459], [1.536, 5.288, 11.708], [5.183, 1.616, 12.132], [7.565, 9.588, 8.953], [6.233, 4.165, 5.522], [0.532, 7.781, 12.14], [6.339, 5.727, 5.853], [6.504, 0.295, 8.727], [4.966, 0.569, 9.259], [1.264, 9.107, 11.558], [2.498, 0.951, 5.838], [7.126, 8.416, 7.934], [6.422, 2.822, 6.39], [9.533, 4.225, 5.628], [10.261, 3.893, 10.408], [5.631, 7.107, 9.725], [4.666, 2.768, 13.034], [4.499, 9.707, 10.047], [5.906, 7.376, 8.164], [1.819, 2.732, 20.522], [8.837, 2.708, 20.59], [7.051, 0.35, 17.346], [8.783, 6.99, 24.284], [5.289, 7.929, 20.549], [1.779, 8.244, 22.699], [5.454, 9.259, 19.022], [1.782, 0.27, 22.894], [3.532, 9.656, 23.183], [5.281, 8.244, 22.701], [7.047, 5.376, 19.495], [0.035, 5.84, 24.707], [3.532, 3.033, 24.654], [8.782, 5.518, 22.898], [0.032, 8.28, 24.656], [5.28, 2.994, 22.698], [7.028, 3.032, 24.654], [7.031, 8.283, 24.659], [3.533, 0.593, 24.708], [8.793, 4.035, 19.033], [1.676, 4.077, 19.028], [0.014, 6.841, 20.922], [3.532, 4.405, 23.183], [0.032, 9.655, 23.186], [8.557, 9.215, 19.036], [5.378, 4.062, 19.014], [0.032, 3.032, 24.652], [7.031, 0.593, 24.712], [1.782, 2.995, 22.698], [7.034, 9.399, 21.082], [8.789, 6.515, 19.035], [3.532, 5.842, 24.71], [10.077, 10.118, 17.098], [8.781, 8.244, 22.701], [5.284, 0.269, 22.894], [0.099, 0.111, 19.225], [3.47, 1.575, 20.75], [5.281, 5.519, 22.894], [1.797, 1.281, 18.845], [7.031, 9.655, 23.188], [0.109, 1.611, 20.736], [1.783, 6.99, 24.281], [5.197, 2.767, 20.565], [1.603, 6.584, 18.969], [7.01, 0.265, 19.513], [8.781, 0.268, 22.898], [3.586, 9.379, 20.957], [5.282, 1.74, 24.281], [7.044, 6.844, 20.917], [8.782, 1.741, 24.283], [5.281, 6.99, 24.284], [7.03, 5.844, 24.708], [3.536, 4.108, 20.975], [3.504, 0.098, 19.244], [7.027, 1.713, 20.897], [0.032, 0.593, 24.708], [1.783, 1.742, 24.281], [3.536, 6.868, 20.59], [10.465, 9.394, 20.93], [1.791, 7.942, 20.544], [7.03, 4.406, 23.183], [8.808, 1.254, 19.12], [0.033, 4.406, 23.182], [1.787, 9.288, 19.052], [7.05, 4.174, 21.074], [7.004, 8.526, 16.318], [8.768, 7.957, 20.602], [1.784, 5.52, 22.891], [0.024, 5.39, 19.498], [3.528, 8.284, 24.653], [8.781, 2.994, 22.699], [3.534, 5.388, 19.005], [9.045, 2.41, 16.46], [5.706, 6.068, 15.692], [0.006, 4.134, 21.072], [5.644, 9.606, 17.128], [7.132, 6.426, 11.704], [3.512, 5.47, 17.112], [3.93, 10.153, 17.115], [8.385, 9.478, 17.189], [1.872, 8.054, 16.393], [4.411, 5.096, 11.738], [5.249, 1.289, 19.104], [8.338, 9.362, 13.569], [5.455, 6.559, 18.957], [3.617, 2.539, 16.187]]}, "structure_after_r2SCAN": {"cell_angstrom": [10.5, 10.5, 30.0], "elements": "Si O O O O O O O O O Si Si O Si O O O O O Si O O Si Si Si O O Si O O O O O Si Si Si Si O O O Si O Si O O Si O Si O O O O O O O Si Si O O Si O Si Si O O Si O O O O O Si Hf Hf O Hf Hf O O O Hf O Hf O O O O O O O O O O O Hf Hf O O O O O O O O O O O Hf O O O Hf O Hf Hf O Hf O O Hf O Hf Hf O O Hf O O Hf O O Hf Hf O Hf O O O Hf O Hf O O Hf Cs Cs O Ga O O O Ga Cs Cs O Cs O Cs", "tags": "01001000000011111010000110011010001111010101011010101011001001100001111011121212221222222221112211222112122112121211121212221112211121211112122111111111111111", "positions_angstrom": [[1.001, 0.464, 6.285], [0.865, 9.268, 10.004], [0.733, 9.462, 5.659], [10.414, 1.648, 5.944], [2.808, 8.853, 11.871], [9.079, 9.995, 8.623], [3.467, 5.588, 7.498], [7.79, 6.24, 5.297], [2.524, 7.428, 5.672], [0.857, 7.606, 7.61], [3.625, 1.691, 6.749], [9.263, 5.832, 5.88], [9.39, 1.816, 12.387], [4.265, 9.486, 11.626], [6.786, 1.431, 12.301], [7.738, 3.905, 12.242], [9.376, 5.891, 11.984], [1.061, 4.887, 7.847], [0.757, 10.5, 12.311], [0.24, 6.236, 8.24], [2.949, 3.075, 7.236], [9.174, 3.035, 7.977], [0.988, 7.881, 6.008], [8.068, 5.207, 11.328], [1.339, 3.896, 10.823], [4.939, 6.402, 5.349], [7.831, 2.153, 5.919], [0.312, 1.458, 11.645], [0.163, 6.595, 9.798], [4.55, 7.909, 7.43], [4.96, 1.754, 10.348], [6.599, 3.22, 7.977], [0.977, 0.293, 7.891], [2.572, 4.368, 8.11], [7.979, 2.37, 11.75], [0.076, 10.39, 9.135], [0.296, 6.319, 11.377], [7.433, 8.868, 10.46], [10.41, 6.859, 5.288], [5.374, 8.357, 12.061], [3.802, 6.824, 6.464], [7.898, 2.285, 10.145], [9.294, 2.764, 6.353], [7.851, 4.83, 9.759], [5.089, 1.95, 6.081], [6.387, 7.695, 10.973], [2.573, 4.007, 9.706], [7.906, 3.385, 8.954], [1.523, 2.533, 11.781], [3.947, 0.714, 7.982], [4.465, 0.315, 12.488], [9.305, 6.053, 7.504], [10.463, 1.152, 10.111], [6.349, 5.993, 7.459], [1.53, 5.309, 11.736], [5.154, 1.746, 12.008], [7.565, 9.588, 8.953], [6.233, 4.165, 5.522], [0.535, 7.777, 12.119], [6.339, 5.727, 5.853], [6.504, 0.295, 8.727], [4.966, 0.572, 9.239], [1.245, 9.124, 11.567], [2.498, 0.951, 5.838], [7.126, 8.416, 7.934], [6.422, 2.822, 6.39], [9.533, 4.225, 5.628], [10.342, 3.91, 10.385], [5.581, 7.122, 9.715], [4.659, 2.978, 12.802], [4.473, 9.739, 10.043], [5.906, 7.376, 8.164], [2.802, 2.343, 19.895], [9.818, 2.31, 19.974], [8.032, -0.092, 16.695], [9.77, 6.582, 23.663], [6.278, 7.526, 19.957], [2.766, 7.837, 22.078], [6.431, 8.866, 18.435], [2.769, -0.138, 22.273], [4.519, 9.249, 22.562], [6.268, 7.837, 22.08], [8.04, 4.986, 18.913], [1.022, 5.433, 24.086], [4.518, 2.626, 24.034], [9.769, 5.11, 22.277], [1.019, 7.872, 24.035], [6.267, 2.586, 22.077], [8.015, 2.625, 24.033], [8.018, 7.875, 24.038], [4.52, 0.186, 24.087], [9.779, 3.645, 18.408], [2.671, 3.682, 18.375], [1.004, 6.433, 20.303], [4.519, 3.997, 22.562], [1.019, 9.247, 22.565], [9.553, 8.828, 18.442], [6.386, 3.672, 18.375], [1.019, 2.624, 24.031], [8.018, 0.185, 24.092], [2.769, 2.587, 22.077], [8.021, 8.996, 20.458], [9.776, 6.129, 18.417], [4.52, 5.435, 24.089], [11.049, 9.732, 16.5], [9.768, 7.837, 22.08], [6.271, -0.139, 22.273], [1.077, -0.282, 18.637], [4.453, 1.179, 20.133], [6.268, 5.111, 22.274], [2.778, 0.892, 18.226], [8.018, 9.248, 22.567], [1.093, 1.208, 20.118], [2.77, 6.582, 23.66], [6.187, 2.376, 19.936], [2.591, 6.201, 18.34], [7.993, -0.13, 18.904], [9.768, -0.139, 22.278], [4.575, 8.976, 20.343], [6.269, 1.332, 23.661], [8.04, 6.437, 20.321], [9.769, 1.333, 23.662], [6.268, 6.582, 23.663], [8.017, 5.436, 24.087], [4.52, 3.716, 20.319], [4.49, -0.3, 18.655], [8.01, 1.307, 20.28], [1.019, 0.185, 24.088], [2.77, 1.334, 23.66], [4.512, 6.475, 19.966], [11.445, 8.986, 20.316], [2.77, 7.546, 19.937], [8.017, 3.998, 22.562], [9.784, 0.867, 18.501], [1.02, 3.998, 22.561], [2.768, 8.907, 18.457], [8.038, 3.756, 20.452], [7.968, 8.025, 15.815], [9.756, 7.556, 20.0], [2.772, 5.112, 22.27], [1.013, 5.001, 18.876], [4.515, 7.876, 24.032], [9.768, 2.586, 22.078], [4.511, 5.03, 18.386], [10.073, 2.039, 15.937], [7.112, 5.285, 15.519], [1.004, 3.727, 20.434], [6.612, 9.147, 16.569], [7.006, 6.413, 11.721], [4.534, 5.139, 16.468], [4.909, 9.729, 16.513], [9.371, 9.041, 16.609], [2.758, 7.833, 15.868], [4.096, 5.558, 13.192], [6.234, 0.896, 18.485], [8.389, 9.436, 13.357], [6.442, 6.167, 18.371], [4.282, 2.154, 15.811]]}, "run_times": ["melt and quench of 2 cells with the learned potential PET-MAD, 64 runs (158 atoms): 3,193 to 6,081 s each on 4 vCPUs (AMD EPYC).", "r²SCAN relaxation, 125 runs (158 atoms): 126 to 1,366 s each on 16 vCPUs (AMD EPYC, Intel Xeon).", "HSE06 single point, 4 runs (158 atoms): 643 to 978 s each on 16 vCPUs (AMD EPYC, Intel Xeon)."]}